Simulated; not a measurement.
{"formula": "Cs4N2Br3", "space_group": "C2/c", "property": "orbital make-up of the electronic states", "method": {"name": "r²SCAN+rVV10, with Löwdin's projections of the states", "program": "our DFT code", "known_error": "In our tests on 61 crystals, our DFT code and VASP agreed within 0.05 eV on a centre and 1 point on a share nine times in ten, but another choice of orbitals often changes a share by 10 to 60% of itself, and typically moves a centre by 0.1 eV, or by 0.3 for an early metal's d and 0.7 for a metal's p."}, "notes": ["Our DFT code projects the states on free atoms' orbitals, made orthogonal by Löwdin's method, and our own script averages over energy, so counts and shares are approximate.", "A shell's centre is the mean energy of the middle 80% of its filled states, over all its element's atoms, and its marks are the means around their 10% and 90% points. Its count includes its share of the bonds, so a formally empty shell has one too.", "Energies are from the valence-band top, and states are counted down to −12 eV, or −17 for Cs 5p. A shell may have gaps between its marks, so its centre is a mean and needn't be a level. Weight in a distant band can pull a mark far out, and the centre too.", "The shares of the highest filled and the lowest empty state are means over any states that are degenerate with them. Those within 0.3 eV can differ, since a flatter band nearby can outweigh that state.", "The rest of the states lies in shells that aren't named, such as most elements' outer s, or in no orbital, as between the atoms. At the lowest empty state it is so large that the named shells are a poor description. Most metals' empty p shells aren't projected on, so their neighbours' counts and shares take in part of that weight.", "The empty d shell of Cs isn't projected on, so the other atoms' shares take in part of that weight.", "These states are calculated without spin–orbit coupling, which would split Br 4p and Cs 5p.", "The remaining notes are on the crystal's structure and ground state.", "r²SCAN+rVV10 can choose the wrong magnetic order, or give one to a crystal that really has none."], "caution": "Some of these results are doubtful; see the notes after them.", "values": {"filled_shells": {"Cs 5p": {"electrons_per_atom": 6.0, "centre_eV": -10.3, "lower_mark_eV": -10.6, "upper_mark_eV": -9.9}, "N 2p": {"electrons_per_atom": 3.5, "centre_eV": -7.07, "lower_mark_eV": -10.3, "upper_mark_eV": -2.2}, "Br 4p": {"electrons_per_atom": 5.8, "centre_eV": -4.21, "lower_mark_eV": -4.5, "upper_mark_eV": -4.0}}, "shares_within_0.3_eV_of_the_valence_band_top_percent": {"N 2p": 84, "the rest": 16}, "shares_within_0.3_eV_of_the_conduction_band_bottom_percent": {"N 2p": 77, "Br 4p": 1, "the rest": 22}, "shares_of_the_highest_filled_state_percent": {"N 2p": 84, "the rest": 16}, "shares_of_the_lowest_empty_state_percent": {"N 2p": 9, "the rest": 91}, "other_spins_edge_below_the_valence_band_top_eV": 3.92, "other_spins_edge_above_the_conduction_band_bottom_eV": 0.04, "top_and_bottom_have_opposite_spins": false}, "structure": {"cell": {"a": 16.993, "b": 9.186, "c": 9.488, "beta": 98.9}, "sites": [["Cs", "8f", 0.0472, 0.2201, 0.0249], ["Cs", "8f", 0.2169, 0.4599, 0.3154], ["N", "8f", 0.229, 0.2704, 0.039], ["Br", "4e", 0, 0.5179, 0.25], ["Br", "8f", 0.1341, 0.1006, 0.3804]], "relaxed_in": "r²SCAN+rVV10", "starting_structure": "a calculated one from the Alexandria database"}, "ground_state": {"method": "r²SCAN+rVV10", "program": "our DFT code", "energy_above_hull_meV_per_atom": 70, "magnetic_order": "ferromagnetic", "kind_of_order_is_decided_in_this_method": false}, "notes_on_the_results": {"notes": ["What a shell has below the lowest energy that is counted, as in the 2s bands of N, O and F, is left out, so its count can be short. That limit may run through a band here, so the marks and centres of N 2p may depend on it.", "The highest energy at which Cs 5p holds most of the states is −9.53 eV, and the next band begins 1.75 eV above that.", "The remaining notes are on the crystal's structure and ground state.", "The magnetic order is undecided, since a rougher run with opposed spins, which are slight within the atomic spheres, ended near or below parallel spins and wasn't followed up.", "Where a spin is spread over several atoms, as here, the gap in r²SCAN+rVV10 was typically about half of HSE06's in our tests."]}, "run_times": {"this_property": ["Our DFT code, r²SCAN+rVV10 single point with density of states (18 atoms, 48 k-points, 294-point k-mesh for the density of states, spin-polarised): 74 s on 16 vCPUs (AMD EPYC)."]}}